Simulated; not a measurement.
{"formula": "CaYPdPt", "space_group": "Amm2", "property": "orbital make-up of the electronic states", "method": {"name": "r²SCAN, with Löwdin's projections of the states", "program": "our DFT code", "known_error": "In our tests on 61 crystals, our DFT code and VASP agreed within 0.05 eV on a centre and 1 point on a share nine times in ten, but another choice of orbitals often changes a share by 10 to 60% of itself, and typically moves a centre by 0.1 eV, or by 0.3 for an early metal's d and 0.7 for a metal's p."}, "notes": ["Our DFT code projects the states on free atoms' orbitals, made orthogonal by Löwdin's method, and our own script averages over energy, so counts and shares are approximate.", "A shell's centre is the mean energy of the middle 80% of its filled states, over all its element's atoms, and its marks are the means around their 10% and 90% points. Its count includes its share of the bonds, so a formally empty shell has one too.", "Energies are from the Fermi level, and states are counted down to −12 eV, or −17 for Y 4d. A shell may have gaps between its marks, so its centre is a mean and needn't be a level. Weight in a distant band can pull a mark far out, and the centre too.", "Densities of states are of both spins, and are converged to about 5%, except beside narrow peaks and in dips. Those at the Fermi level are averaged over about 0.1 eV, so beside a steep edge they take in its tail.", "The rest of the states lies in shells that aren't named, such as most elements' outer s, or in no orbital, as between the atoms. Most metals' empty p shells aren't projected on, so their neighbours' counts and shares take in part of that weight.", "The empty d shell of Ca is projected on for the shares, and not for the counts.", "The d shells of Ca and Y are wide enough to take in part of the neighbours' states, so their weight in the filled states and at the Fermi level can be too high.", "These states are calculated without spin–orbit coupling, which would split Pt 5d."], "structure": {"cell": {"a": 4.338, "b": 3.847, "c": 10.79}, "sites": [["Ca", "2a", 0, 0, 0], ["Y", "2b", 0.5, 0, 0.2791], ["Pd", "2b", 0.5, 0, 0.5612], ["Pt", "2a", 0, 0, 0.7256]], "relaxed_in": "r²SCAN", "starting_structure": "a calculated one from the Alexandria database"}, "values": {"filled_shells": {"Y 4d": {"electrons_per_atom": 1.9, "centre_eV": -2.67, "lower_mark_eV": -4.5, "upper_mark_eV": -0.5}, "Pd 4d": {"electrons_per_atom": 9.5, "centre_eV": -3.08, "lower_mark_eV": -4.2, "upper_mark_eV": -2.1}, "Pt 5d": {"electrons_per_atom": 9.2, "centre_eV": -3.3, "lower_mark_eV": -4.2, "upper_mark_eV": -2.1}}, "states_at_the_fermi_level_per_eV_per_atom": 0.42, "mean_states_per_eV_per_atom_in_ranges_from_the_fermi_level": {"−1.5 to 0 eV": 0.36, "−0.3 to 0 eV": 0.37, "0 to 0.3 eV": 0.54, "0 to 1.5 eV": 0.69}, "shares_at_the_fermi_level_percent": {"Y 4d": 34, "Ca 3d": 15, "Pt 5d": 7, "Pd 4d": 5, "the rest": 39}, "states_at_the_fermi_level_per_eV_per_atom_of_its_element": {"Ca 3d": 0.26, "Y 4d": 0.57, "Pd 4d": 0.08, "Pt 5d": 0.12}}, "ground_state": {"method": "r²SCAN", "program": "our DFT code", "energy_above_hull_meV_per_atom": 20, "magnetic_order": "none"}, "notes_on_the_results": {"notes": ["Within 1.5 eV of the Fermi level the density of states, per eV and atom and averaged over about 0.1 eV, is highest (0.90) at the upper end of that range. Within 1.5 eV of the Fermi level it is lowest (0.14) at −0.90 eV."]}, "run_times": {"this_property": ["Our DFT code, r²SCAN single point with density of states, 2 runs (4 atoms, 800 k-points, 4,860-point k-mesh for the density of states): 22 to 24 s each on 16 vCPUs (AMD EPYC).", "Of these, the runs added for the analysis of the shells (methods run: r²SCAN) used 6.4 vCPU-minutes.", "Of these, the runs added for the analysis of the Fermi level (methods run: r²SCAN) used 5.9 vCPU-minutes.", "A calculation may also rest on runs that weren't added for it."]}}